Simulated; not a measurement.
{"formula": "CaLaPd6", "space_group": "P-6m2", "property": "electric field gradients and quadrupole couplings", "method": {"name": "r²SCAN", "program": "our DFT code", "known_error": "In our tests on 74 crystals, 83 quadrupole couplings of various elements lay typically 10% from the measured ones, and within 25% four times in five, though small ones can be far off."}, "notes": ["The gradients are for atoms at rest. Vzz is the tensor's principal value of largest size. A coupling is the size of eQVzz/h, for the isotope's tabulated quadrupole moment Q (Stone, IAEA, INDC(NDS)-0833, 2021). A site's number counts its element's sites in the structure's order."], "caution": "Some of these results are doubtful; see the notes after them.", "structure": {"cell": {"a": 5.942, "c": 4.724}, "sites": [["Ca", "1a", 0, 0, 0], ["La", "1d", "1/3", "2/3", 0.5], ["Pd", "3j", 0.5086, 0.4914, 0], ["Pd", "3k", 0.8268, 0.1732, 0.5]], "relaxed_in": "r²SCAN", "starting_structure": "a calculated one from the Alexandria database"}, "values": {"sites": {"Ca": {"Vzz_1e21_V_per_m2": -0.02}, "La": {"Vzz_1e21_V_per_m2": 2.27, "asymmetry": 0.0, "Vzz_axis": "along c", "isotope": "139La", "quadrupole_coupling_size_MHz": 11.3, "highest_NQR_line_MHz": 2.43}, "Pd1": {"Vzz_1e21_V_per_m2": -2.7, "asymmetry": 0.81, "isotope": "105Pd", "quadrupole_coupling_size_MHz": 43.1, "highest_NQR_line_MHz": 11.8}, "Pd2": {"Vzz_1e21_V_per_m2": 8.18, "asymmetry": 0.54, "isotope": "105Pd", "quadrupole_coupling_size_MHz": 130, "highest_NQR_line_MHz": 37.2}}}, "ground_state": {"method": "r²SCAN", "program": "our DFT code", "energy_above_hull_meV_per_atom": 63, "magnetic_order": "none"}, "notes_on_the_results": {"notes": ["The gradient at Pd1 and Pd2 is what is left of large parts that cancel. In our repeats of gradients over 0.3 × 10²¹ V/m² that passed our other checks, our DFT code's and VASP's sizes differed by over a quarter at 3 of 36 sites of Pd and 12 of 55 of Pt.", "At Ca, Pd1 and Pd2, a coarser mesh of k-points may change the gradient by up to a quarter, or by 0.04 × 10²¹ V/m² where it is small.", "At Ca the asymmetry comes out as 0.00, and 43Ca's coupling and highest NQR line as 0.025 and 0.005 MHz. Only Vzz is given as a value, and it shows only that the gradient is near zero, since in a metal so small a one may be mostly the k-mesh's noise.", "Where the asymmetry is near 1, Vzz's sign and axis say little."]}, "run_times": {"this_property": ["Our DFT code, r²SCAN single point with electric field gradients (8 atoms, 3,332 k-points): 19 s on 16 vCPUs (AMD EPYC).", "Our DFT code, r²SCAN single point with electric field gradients (8 atoms, 1,694 k-points): 37 s on 4 vCPUs (AMD EPYC).", "Together these used 7.5 vCPU-minutes."]}}